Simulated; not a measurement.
{"formula": "BaAlB4O8(OH)·H2O", "space_group": "C2/c", "property": "relaxed structure and formation energy", "method": {"name": "r²SCAN", "program": "dft", "known_error": "On oxides and halides in our tests, it missed measured formation enthalpies by 0.07 eV per atom and volumes by 1% on average. Its competing phases and elements may have used any of our builds. Put on one zero, their energies agreed within 0.13 meV per atom in nine of ten, but about one magnetic run in fifty ended in another state."}, "notes": ["A learned potential took the relaxation's first steps, and DFT finished it. No distortion of lower symmetry was looked for, except any that an order of spins or orbitals brings, so the crystal may be unstable against one.", "The hull is built from a list of measured and predicted phases of these elements, in the same method. Most of those were relaxed by a learned potential and then loosely by DFT, which in a few left the potential's cell as it was.", "A label such as H1 counts that element's sites, in the structure's order.", "Our list of phases has no other structure of this formula, so none was compared.", "The gap in r²SCAN is typically 20 to 30% too narrow, by our tests."], "structure": {"cell": {"a": 12.424, "b": 7.13, "c": 19.175, "beta": 107.82}, "sites": [["Ba", "8f", 0.2019, 0.1833, 0.1013], ["Al", "8f", 0.1487, 0.1869, 0.4428], ["H", "8f", 0.0396, 0.2075, 0.2015], ["H", "8f", 0.1003, 0.0767, 0.7949], ["H", "8f", 0.1531, 0.1859, 0.7419], ["B", "8f", 0.0052, 0.4943, 0.0776], ["B", "8f", 0.054, 0.1813, 0.9291], ["B", "8f", 0.1516, 0.2532, 0.602], ["B", "8f", 0.166, 0.2341, 0.2961], ["O", "8f", 0.0214, 0.3129, 0.4377], ["O", "8f", 0.0547, 0.1234, 0.5878], ["O", "8f", 0.0804, 0.3723, 0.9302], ["O", "8f", 0.1054, 0.1769, 0.3398], ["O", "8f", 0.1156, 0.45, 0.5981], ["O", "8f", 0.1217, 0.2321, 0.2205], ["O", "8f", 0.1295, 0.1975, 0.7862], ["O", "8f", 0.1437, 0.0645, 0.9508], ["O", "8f", 0.2122, 0.2157, 0.549], ["O", "8f", 0.2239, 0.2048, 0.6765]], "relaxed_in": "r²SCAN", "before_relaxation": {"source": "a calculated one from the Materials Project", "space_group": "C2/c", "cell": {"a": 12.436, "b": 7.136, "c": 19.119, "beta": 107.9}, "sites": [["Ba", "8f", 0.2027, 0.1838, 0.1016], ["Al", "8f", 0.1486, 0.1876, 0.443], ["H", "8f", 0.0368, 0.2088, 0.2], ["H", "8f", 0.0985, 0.077, 0.7929], ["H", "8f", 0.1541, 0.1867, 0.7405], ["B", "8f", 0.0051, 0.4946, 0.0777], ["B", "8f", 0.0536, 0.1803, 0.9286], ["B", "8f", 0.1521, 0.2534, 0.6025], ["B", "8f", 0.1645, 0.2347, 0.2952], ["O", "8f", 0.0219, 0.3136, 0.4383], ["O", "8f", 0.0553, 0.1231, 0.5886], ["O", "8f", 0.0802, 0.3715, 0.93], ["O", "8f", 0.1044, 0.1788, 0.3396], ["O", "8f", 0.1157, 0.4498, 0.5985], ["O", "8f", 0.1195, 0.2327, 0.2195], ["O", "8f", 0.129, 0.1972, 0.7846], ["O", "8f", 0.1432, 0.0633, 0.9504], ["O", "8f", 0.2125, 0.2161, 0.5491], ["O", "8f", 0.225, 0.2055, 0.6773]]}}, "values": {"formation_energy_eV_per_atom": -2.47, "energy_above_hull_meV_per_atom": 3, "cohesive_energy_eV_per_atom": 5.93, "band_gap_eV": 6.14, "gap_is_direct": false, "least_direct_gap_eV": 6.23, "density_g_per_cm3": 3.04, "volume_Å3_per_atom": 10.64, "magnetic_order": "none", "dimensions_of_bonding": 3, "is_polar": false, "nearest_neighbours_Å": {"H–O": 0.97, "B–O": 1.35, "Al–O": 1.8, "Ba–O": 2.64}, "neighbours": {"Ba": "10 O at 2.64 to 3.09 Å [1 more O at 3.44 Å]", "Al": "5 O at 1.80 to 1.96 Å [AlO₅ trigonal bipyramid]", "H1 and H3": "1 O at 0.98 to 0.99 Å, facing 1 O at 1.74 to 1.75 Å (O–H···O 165 to 174°)", "H2": "1 O at 0.97 Å, facing 1 O at 2.00 Å (O–H···O 156°)", "B1, B2 and B4": "3 O at 1.35 to 1.40 Å", "B3": "4 O (1 at 1.46, 1 at 1.47 and 2 at 1.48 Å)", "O1": "1 B at 1.35 Å, 1 Al at 1.80 Å (B–O–Al 130°) and 1 Ba at 2.80 Å", "O2, O3, O5 and O10": "2 B at 1.35 to 1.48 Å (119 to 124° apart) and 1 Ba at 2.81 to 3.09 Å", "O4": "1 B at 1.35 Å and 1 Al at 1.88 Å (B–O–Al 127°)", "O6": "1 H at 0.99 Å, 1 B at 1.38 Å and 1 Ba at 2.78 Å", "O7": "2 H at 0.97 and 0.98 Å (108° apart) and 1 Ba at 2.64 Å", "O8": "1 B at 1.35 Å, 1 Al at 1.80 Å (B–O–Al 129°) and 2 Ba at 2.88 and 3.01 Å", "O9": "1 B at 1.46 Å, 2 Al at 1.82 and 1.96 Å and 1 Ba at 3.03 Å"}, "shortest_distances_of_other_pairs_Å": {"Al–Al": 2.93, "Ba–B": 3.18, "Ba–Al": 3.93}, "lowest_mixture_of_other_formulas": [{"formula": "Ba2B6O9(OH)4", "space_group": "P2_1", "share_of_atoms": 0.439, "formation_energy_eV_per_atom": -2.437, "structure_is_from": "the Materials Project"}, {"formula": "BaB8O11(OH)4", "space_group": "P2_1", "share_of_atoms": 0.246, "formation_energy_eV_per_atom": -2.374, "structure_is_by_analogy": true}, {"formula": "AlO(OH)", "space_group": "Pnma", "share_of_atoms": 0.21, "formation_energy_eV_per_atom": -2.498, "structure_is_from": "the Materials Project"}, {"formula": "BaB4O7", "space_group": "Pnma", "share_of_atoms": 0.105, "formation_energy_eV_per_atom": -2.807, "structure_is_from": "the Materials Project"}], "energy_above_that_mixture_meV_per_atom": 3}, "notes_on_the_results": {"notes": ["Through its 10 O, Ba shares a face with 1 B, edges with 1 Ba, 1 Al and 2 B, and corners with 3 Al and 6 B. Through its 5 O, Al shares edges with 1 Ba and 1 Al, and corners with 3 Ba and 5 B. Through its 3 to 4 O, each B shares a face with 0 to 1 Ba, an edge with 0 to 1 Ba, and corners with 1 to 2 Ba, 1 to 2 Al and 1 to 3 B (B–O–B 119 to 124°).", "The formation energy is relative to bcc Ba, fcc Al, H₂ molecules, α-rhombohedral B and O₂ molecules.", "The relaxed crystal is itself among the listed phases, one from the Materials Project, and the Materials Project or the COD lists a sample in its space group.", "No moments survive from a start with parallel spins.", "The band gap is indirect, from a point near k = (0.97, 0.17, −0.89) to Γ. The least direct gap lies at Γ. Here k is in the reciprocal axes of the conventional cell."]}, "run_times": {"relaxation_and_ground_state": ["The learned potential PET-MAD, first guess at the structure, which DFT may not use (76 atoms): 32 s on 4 vCPUs (AMD EPYC).", "r²SCAN single point, 2 runs (76 atoms): 21 s (54 k-points) and 25 s (15 k-points, spin-polarised) on 16 vCPUs (AMD EPYC).", "r²SCAN relaxation (76 atoms, 15 k-points, 7 steps): 26 s on 16 vCPUs (AMD EPYC).", "r²SCAN single point with band energies, 2 runs (76 atoms, 15 k-points): 20 s (bands at 20 k-points) and 32 s (bands at 48 k-points) on 16 vCPUs (AMD EPYC).", "Together these used 35 vCPU-minutes."]}}